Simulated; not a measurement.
{"formula": "Ba14SrIr", "space_group": "Imm2", "property": "orbital make-up of the electronic states", "method": {"name": "r²SCAN, with Löwdin's projections of the states", "program": "our DFT code", "known_error": "In our tests on 61 crystals, our DFT code and VASP agreed within 0.05 eV on a centre and 1 point on a share nine times in ten, but another choice of orbitals often changes a share by 10 to 60% of itself, and typically moves a centre by 0.1 eV, or by 0.3 for an early metal's d and 0.7 for a metal's p."}, "notes": ["Our DFT code projects the states on free atoms' orbitals, made orthogonal by Löwdin's method, and our own script averages over energy, so counts and shares are approximate.", "A shell's centre is the mean energy of the middle 80% of its filled states, over all its element's atoms, and its marks are the means around their 10% and 90% points. Its count includes its share of the bonds, so a formally empty shell has one too.", "Energies are from the Fermi level, and states are counted down to −12 eV, or −17 for Ba 5p. A shell may have gaps between its marks, so its centre is a mean and needn't be a level. Weight in a distant band can pull a mark far out, and the centre too.", "Densities of states are of both spins, and are converged to about 5%, except beside narrow peaks and in dips. Those at the Fermi level are averaged over about 0.1 eV, so beside a steep edge they take in its tail.", "The rest of the states lies in shells that aren't named, such as most elements' outer s, or in no orbital, as between the atoms. Most metals' empty p shells aren't projected on, so their neighbours' counts and shares take in part of that weight.", "The empty d shells of Ba and Sr are projected on for the shares, and not for the counts.", "The d shells of Ba and Sr are wide enough to take in part of the neighbours' states, so their weight at the Fermi level can be too high.", "These states are calculated without spin–orbit coupling, which would split Ba 5p and Ir 5d."], "caution": "The crystal's structure or ground state is in some doubt; see the notes after the results.", "values": {"filled_shells": {"Ba 5p": {"electrons_per_atom": 6.0, "centre_eV": -14.71, "lower_mark_eV": -15.0, "upper_mark_eV": -14.4}, "Ir 5d": {"electrons_per_atom": 8.8, "centre_eV": -1.92, "lower_mark_eV": -2.0, "upper_mark_eV": -1.7}}, "mean_states_per_eV_per_atom_in_ranges_from_the_fermi_level": {"−1.5 to 0 eV": 0.94, "−0.3 to 0 eV": 0.88, "0 to 0.3 eV": 1.22, "0 to 1.5 eV": 1.85}, "shares_at_the_fermi_level_percent": {"Ba 5d": 76, "Sr 4d": 4, "Ir 5d": 1, "the rest": 18}}, "structure": {"cell": {"a": 11.232, "b": 23.684, "c": 14.553}, "sites": [["Ba", "2a", 0, 0, 0], ["Ba", "2a", 0, 0, 0.4704], ["Ba", "2b", 0, 0.5, 0.0014], ["Ba", "2b", 0, 0.5, 0.48], ["Ba", "4c", 0.207, 0, 0.7348], ["Ba", "4c", 0.2899, 0, 0.2368], ["Ba", "4d", 0, 0.1156, 0.2361], ["Ba", "4d", 0, 0.148, 0.8012], ["Ba", "4d", 0, 0.3521, 0.7926], ["Ba", "4d", 0, 0.39, 0.2466], ["Ba", "8e", 0.1732, 0.1596, 0.5393], ["Ba", "8e", 0.1763, 0.3375, 0.5372], ["Ba", "8e", 0.233, 0.2512, 0.2735], ["Sr", "4d", 0, 0.2538, 0.0347], ["Ir", "4d", 0, 0.2488, 0.6664]], "relaxed_in": "r²SCAN", "starting_structure": "a calculated one from the Alexandria database"}, "ground_state": {"method": "r²SCAN", "program": "our DFT code", "energy_above_hull_meV_per_atom": 88, "magnetic_order": "ferrimagnetic"}, "notes_on_the_results": {"notes": ["Within 1.5 eV of the Fermi level the density of states, per eV and atom and averaged over about 0.1 eV, is highest (2.29) at +1.00 eV. Within 1.5 eV of the Fermi level it is lowest (0.43) at the lower end of that range.", "The remaining notes are on the crystal's structure and ground state.", "The crystal's relaxation began in space group Amm2 with 16 atoms in the primitive cell, and didn't keep that symmetry.", "Only some starts reach its moments, and DFT often gives such a metal moments that the real one lacks, so this one's may not be real.", "Against the structure on which the magnetic orders were first compared, the lowest one's relaxation shifts atoms by up to 0.10 Å."]}, "run_times": {"this_property": ["Our DFT code, r²SCAN single point with density of states, with its SCF unconverged, 2 runs (32 atoms, 4×4×4 k-mesh, 7×7×7 k-mesh for the density of states, spin-polarised): 41 to 64 min each on 16 vCPUs (Intel Xeon).", "Our DFT code, r²SCAN single point with density of states, 2 runs (32 atoms, 4×4×4 k-mesh, 7×7×7 k-mesh for the density of states, spin-polarised): 60 to 88 min each on 32 vCPUs (Intel Xeon).", "Together these used 107 vCPU-hours.", "Of these, the runs added for the analysis of the shells (methods run: r²SCAN) used 43 vCPU-hours.", "Of these, the runs added for the analysis of the Fermi level (methods run: r²SCAN) used 64 vCPU-hours.", "A calculation may also rest on runs that weren't added for it."]}}